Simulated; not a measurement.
{"formula": "C17H11Br2NO2", "space_group": "P-1", "property": "electric field gradients and quadrupole couplings", "method": {"name": "r²SCAN+rVV10", "program": "dft", "known_error": "In our tests on 74 crystals, 83 quadrupole couplings of various elements lay typically 10% from the measured ones, and within 25% four times in five, though small ones can be far off."}, "notes": ["The gradients are for atoms at rest. Vzz is the tensor's principal value of largest size. A coupling is the size of eQVzz/h, for the isotope's tabulated quadrupole moment Q (Stone, IAEA, INDC(NDS)-0833, 2021). A site's number counts its element's sites in the structure's order.", "Our tests had no ²H, and no ¹⁴N in a molecule. Where water or a CH₃, NH₃ or NH₄ group turns, a measured coupling is an average, and can be far smaller."], "caution": "The crystal's structure or ground state is in some doubt; see the notes after the results.", "structure": {"cell": {"a": 8.543, "b": 8.838, "c": 9.953, "alpha": 94.83, "beta": 97.95, "gamma": 106.27}, "sites": [["C", "2i", 0.0032, 0.2353, -0.0046], ["C", "2i", 0.0529, 0.1416, 0.2529], ["C", "2i", 0.0816, 0.8034, 0.7862], ["C", "2i", 0.1074, 0.7574, 0.9159], ["C", "2i", 0.1377, 0.1799, 0.0344], ["C", "2i", 0.1626, 0.1321, 0.1632], ["C", "2i", 0.1965, 0.4267, 0.6348], ["C", "2i", 0.2416, 0.4974, 0.5206], ["C", "2i", 0.3044, 0.0669, 0.2061], ["C", "2i", 0.2809, 0.4879, 0.7666], ["C", "2i", 0.3757, 0.6348, 0.5413], ["C", "2i", 0.4082, 0.129, 0.4575], ["C", "2i", 0.4143, 0.6262, 0.7886], ["C", "2i", 0.4478, 0.1706, 0.764], ["C", "2i", 0.4397, 0.7243, 0.3114], ["C", "2i", 0.4592, 0.7365, 0.4501], ["C", "2i", 0.4582, 0.6979, 0.6759], ["H", "2i", 0.0174, 0.7295, 0.1058], ["H", "2i", 0.072, 0.1049, 0.3535], ["H", "2i", 0.1659, 0.7965, 0.7152], ["H", "2i", 0.2139, 0.7179, 0.9487], ["H", "2i", 0.1727, 0.4469, 0.4198], ["H", "2i", 0.2219, 0.1702, 0.9641], ["H", "2i", 0.2581, 0.9476, 0.2343], ["H", "2i", 0.2425, 0.4296, 0.8531], ["H", "2i", 0.3745, 0.0597, 0.1232], ["H", "2i", 0.3376, 0.0868, 0.6995], ["H", "2i", 0.4787, 0.6751, 0.8914], ["O", "2i", 0.3123, 0.0111, 0.4879], ["O", "2i", 0.4724, 0.1761, 0.888], ["N", "2i", 0.4171, 0.1623, 0.3262], ["Br", "2i", 0.0114, 0.2418, 0.6079], ["Br", "2i", 0.2689, 0.5627, 0.198]], "relaxed_in": "r²SCAN+rVV10", "starting_structure": "a measured one from the Crystallography Open Database"}, "values": {"sites": {"C1": {"Vzz_1e21_V_per_m2": 3.03, "asymmetry": 0.1}, "C2": {"Vzz_1e21_V_per_m2": 2.98, "asymmetry": 0.08}, "C3": {"Vzz_1e21_V_per_m2": 3.07, "asymmetry": 0.14}, "C4": {"Vzz_1e21_V_per_m2": 3.2, "asymmetry": 0.04}, "C5": {"Vzz_1e21_V_per_m2": 2.99, "asymmetry": 0.11}, "C6": {"Vzz_1e21_V_per_m2": 2.45, "asymmetry": 0.63}, "C7": {"Vzz_1e21_V_per_m2": -2.99, "asymmetry": 0.76}, "C8": {"Vzz_1e21_V_per_m2": 2.89, "asymmetry": 0.31}, "C9": {"Vzz_1e21_V_per_m2": 3.51, "asymmetry": 0.31}, "C10": {"Vzz_1e21_V_per_m2": 2.86, "asymmetry": 0.13}, "C11": {"Vzz_1e21_V_per_m2": 1.51, "asymmetry": 0.74}, "C12": {"Vzz_1e21_V_per_m2": 2.78, "asymmetry": 0.58}, "C13": {"Vzz_1e21_V_per_m2": 2.25, "asymmetry": 0.24}, "C14": {"Vzz_1e21_V_per_m2": 4.92, "asymmetry": 0.36}, "C15": {"Vzz_1e21_V_per_m2": -3.18, "asymmetry": 0.46}, "C16": {"Vzz_1e21_V_per_m2": 2.51, "asymmetry": 0.44}, "C17": {"Vzz_1e21_V_per_m2": -2.95, "asymmetry": 0.25}, "H1": {"Vzz_1e21_V_per_m2": 2.85, "asymmetry": 0.06, "isotope": "2H", "quadrupole_coupling_size_MHz": 0.197, "highest_NQR_line_MHz": 0.15}, "H2": {"Vzz_1e21_V_per_m2": 2.83, "asymmetry": 0.06, "isotope": "2H", "quadrupole_coupling_size_MHz": 0.196, "highest_NQR_line_MHz": 0.15}, "H3": {"Vzz_1e21_V_per_m2": 2.86, "asymmetry": 0.05, "isotope": "2H", "quadrupole_coupling_size_MHz": 0.198, "highest_NQR_line_MHz": 0.151}, "H4": {"Vzz_1e21_V_per_m2": 2.87, "asymmetry": 0.06, "isotope": "2H", "quadrupole_coupling_size_MHz": 0.199, "highest_NQR_line_MHz": 0.152}, "H5": {"Vzz_1e21_V_per_m2": 2.85, "asymmetry": 0.06, "isotope": "2H", "quadrupole_coupling_size_MHz": 0.197, "highest_NQR_line_MHz": 0.151}, "H6": {"Vzz_1e21_V_per_m2": 2.79, "asymmetry": 0.07, "isotope": "2H", "quadrupole_coupling_size_MHz": 0.193, "highest_NQR_line_MHz": 0.148}, "H7": {"Vzz_1e21_V_per_m2": 2.68, "asymmetry": 0.06, "isotope": "2H", "quadrupole_coupling_size_MHz": 0.185, "highest_NQR_line_MHz": 0.141}, "H8": {"Vzz_1e21_V_per_m2": 2.86, "asymmetry": 0.06, "isotope": "2H", "quadrupole_coupling_size_MHz": 0.198, "highest_NQR_line_MHz": 0.151}, "H9": {"Vzz_1e21_V_per_m2": 2.63, "asymmetry": 0.06, "isotope": "2H", "quadrupole_coupling_size_MHz": 0.182, "highest_NQR_line_MHz": 0.139}, "H10": {"Vzz_1e21_V_per_m2": 2.44, "asymmetry": 0.04, "isotope": "2H", "quadrupole_coupling_size_MHz": 0.169, "highest_NQR_line_MHz": 0.128}, "H11": {"Vzz_1e21_V_per_m2": 2.81, "asymmetry": 0.08, "isotope": "2H", "quadrupole_coupling_size_MHz": 0.194, "highest_NQR_line_MHz": 0.149}, "O1": {"Vzz_1e21_V_per_m2": -14.3, "asymmetry": 0.21, "isotope": "17O", "quadrupole_coupling_size_MHz": 8.86, "highest_NQR_line_MHz": 2.64}, "O2": {"Vzz_1e21_V_per_m2": -19.0, "asymmetry": 0.39, "isotope": "17O", "quadrupole_coupling_size_MHz": 11.8, "highest_NQR_line_MHz": 3.44}, "N": {"Vzz_1e21_V_per_m2": -7.47, "asymmetry": 0.08, "isotope": "14N", "quadrupole_coupling_size_MHz": 3.69, "highest_NQR_line_MHz": 2.85}, "Br1": {"Vzz_1e21_V_per_m2": 75.9, "asymmetry": 0.08, "Vzz_axis": "towards a neighbouring C", "isotope": "79Br", "quadrupole_coupling_size_MHz": 567, "highest_NQR_line_MHz": 284}, "Br2": {"Vzz_1e21_V_per_m2": 75.6, "asymmetry": 0.23, "Vzz_axis": "towards a neighbouring C", "isotope": "79Br", "quadrupole_coupling_size_MHz": 564, "highest_NQR_line_MHz": 284}}}, "ground_state": {"method": "r²SCAN+rVV10", "program": "dft", "energy_above_hull_meV_per_atom": 289, "magnetic_order": "none"}, "notes_on_the_results": {"notes": ["By Löwdin's projections, Br1's p orbital along the axis of Vzz holds 1.18 electrons, and the two across it 1.94 each on average; Br2's p orbital along the axis of Vzz holds 1.18 electrons, and the two across it 1.91 each on average. These counts move charge from anions to cations, so they compare only between sites with like neighbours, and to about 0.03 electron. In our tests such counts followed large changes of a gradient, but not always those of about 10%.", "The remaining notes are on the crystal's structure and ground state.", "Its volume ends 5% smaller than in the measured structure from which it began. The calculation leaves out thermal and zero-point expansion.", "In our tests on crystals of molecules, so narrow a gap in r²SCAN+rVV10 was typically 25 to 40% narrower than HSE06's, which may itself be too narrow."]}, "run_times": {"this_property": ["r²SCAN+rVV10 single point with electric field gradients (66 atoms, 64 k-points): 20 s on 16 vCPUs (AMD EPYC).", "r²SCAN+rVV10 single point (66 atoms, 64 k-points): 40 s on 16 vCPUs (AMD EPYC).", "Together these used 16 vCPU-minutes."]}}